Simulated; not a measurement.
{"formula": "Ag4In2Ga", "space_group": "P3m1", "property": "orbital make-up of the electronic states", "method": {"name": "r²SCAN, with Löwdin's projections of the states", "program": "our DFT code", "known_error": "In our tests on 61 crystals, our DFT code and VASP agreed within 0.05 eV on a centre and 1 point on a share nine times in ten, but another choice of orbitals often changes a share by 10 to 60% of itself, and typically moves a centre by 0.1 eV, or by 0.3 for an early metal's d and 0.7 for a metal's p."}, "notes": ["Our DFT code projects the states on free atoms' orbitals, made orthogonal by Löwdin's method, and our own script averages over energy, so counts and shares are approximate.", "A shell's centre is the mean energy of the middle 80% of its filled states, over all its element's atoms, and its marks are the means around their 10% and 90% points. Its count includes its share of the bonds, so a formally empty shell has one too.", "Energies are from the Fermi level, and states are counted down to −12 eV, or −17 for In 5s, In 5p, Ga 4s and Ga 4p. A shell may have gaps between its marks, so its centre is a mean and needn't be a level. Weight in a distant band can pull a mark far out, and the centre too.", "Densities of states are of both spins, and are converged to about 5%, except beside narrow peaks and in dips. Those at the Fermi level are averaged over about 0.1 eV, so beside a steep edge they take in its tail.", "The rest of the states lies in shells that aren't named, such as most elements' outer s, or in no orbital, as between the atoms. Most metals' empty p shells aren't projected on, so their neighbours' counts and shares take in part of that weight.", "These states are calculated without spin–orbit coupling, which would split In 5p."], "values": {"filled_shells": {"Ag 4d": {"electrons_per_atom": 9.8, "centre_eV": -5.11, "lower_mark_eV": -6.1, "upper_mark_eV": -3.9}, "In 5s": {"electrons_per_atom": 1.2, "centre_eV": -5.57, "lower_mark_eV": -9.3, "upper_mark_eV": -1.0}, "In 5p": {"electrons_per_atom": 2.3, "centre_eV": -3.87, "lower_mark_eV": -8.0, "upper_mark_eV": -0.7}, "Ga 4s": {"electrons_per_atom": 1.4, "centre_eV": -6.08, "lower_mark_eV": -9.5, "upper_mark_eV": -1.3}, "Ga 4p": {"electrons_per_atom": 2.2, "centre_eV": -3.7, "lower_mark_eV": -8.0, "upper_mark_eV": -0.6}}, "states_at_the_fermi_level_per_eV_per_atom": 0.31, "mean_states_per_eV_per_atom_in_ranges_from_the_fermi_level": {"−1.5 to 0 eV": 0.3, "−0.3 to 0 eV": 0.28, "0 to 0.3 eV": 0.31, "0 to 1.5 eV": 0.28}, "shares_at_the_fermi_level_percent": {"In 5p": 31, "Ga 4p": 18, "In 5s": 13, "Ag 4d": 10, "Ga 4s": 5, "the rest": 23}, "states_at_the_fermi_level_per_eV_per_atom_of_its_element": {"Ag 4d": 0.053, "In 5s": 0.14, "In 5p": 0.34, "Ga 4s": 0.12, "Ga 4p": 0.38}}, "structure": {"cell": {"a": 3.111, "c": 15.944}, "sites": [["Ag", "1a", 0, 0, 0], ["Ag", "1a", 0, 0, 0.2607], ["Ag", "1b", "1/3", "2/3", 0.4018], ["Ag", "1b", "1/3", "2/3", 0.6996], ["In", "1c", "2/3", "1/3", 0.5502], ["In", "1c", "2/3", "1/3", 0.8494], ["Ga", "1c", "2/3", "1/3", 0.1311]], "relaxed_in": "r²SCAN", "starting_structure": "a calculated one from the Alexandria database"}, "ground_state": {"method": "r²SCAN", "program": "our DFT code", "energy_above_hull_meV_per_atom": 82, "magnetic_order": "none"}, "notes_on_the_results": {"notes": ["Within 1.5 eV of the Fermi level the density of states, per eV and atom and averaged over about 0.1 eV, is highest (0.33) at the lower end of that range. Within 1.5 eV of the Fermi level it is lowest (0.25) at +0.95 eV."]}, "run_times": {"this_property": ["Our DFT code, r²SCAN single point with density of states (7 atoms, 507 k-points, 2,880-point k-mesh for the density of states): 26 s on 16 vCPUs (AMD EPYC)."]}}